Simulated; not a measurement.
{"formula": "La3Mg3Ga8", "space_group": "Immm", "property": "optical response and colour of a metal", "method": {"name": "r²SCAN", "program": "dft", "known_error": "In our tests on 21 metals, its reflectance near 633 nm missed the measured one by 4 percentage points in the median, but by 19 to 28 in copper, TiN and AuAl₂, and in an earlier test by 38 in VN."}, "notes": ["The spectrum is that of independent particles, without local fields or spin–orbit coupling. The free electrons' damping isn't calculated, but taken as 0.1 eV. The transitions between bands are smeared by 0.1 eV, and their lifetimes, which would smooth peaks and dips, are left out.", "A reflectance is a flat surface's at normal incidence, and the colour is that of its mirror reflection in daylight. They and ε are means over polarisations. The film is free-standing and has that mean ε, and the sunlight is AM1.5G. The sphere is far smaller than the wavelength, and a value for a range is a mean over photon energy. The dip is the lowest clear local minimum from 390 to 750 nm, and its place is only rough.", "r²SCAN misplaces the f levels of La, so the transitions from or to them are unreliable.", "The lowest plasmon is taken as the first energy at which ε₁ rises through zero with an ε₂ under 2, or under 5 if that zero is sharp. The strongest peak of energy loss can lie far higher. Over 8 eV ε₁ often grazes zero, so the plasmon can be many eV wide, and another zero could have counted. Its energy hasn't been tested against measurement."], "values": {"unscreened_plasma_energy_of_free_electrons_eV": 3.06, "least_unscreened_plasma_energy_over_polarisations_eV": 2.83, "polarisation_of_plasmon_and_onset": "along b", "lowest_plasmon_eV": 13.16, "interband_onset_eV": null, "reflectance_percent": {"450 nm": 61, "550 nm": 59, "633 nm": 60, "650 nm": 60}, "permittivity_at_633_nm": {"ε1": -0.79, "ε2": 29}, "dip_in_reflectance": {"wavelength_nm": 540, "reflectance_percent": 59}, "interband_ε2": {"0.5 eV": 57, "0.75 eV": 45, "1 eV": 42, "1.25 eV": 42, "1.5 eV": 34, "2 eV": 29, "3 eV": 19, "5 eV": 6.1}, "plasmonic_quality_−ε1/ε2_at_633_nm": 0.03, "colour_CIELAB": {"L*": 82, "a*": 1, "b*": -1, "C*": 2}, "sunlight_absorbed_by_an_opaque_piece_percent": 38, "daylight_through_a_10_nm_film_percent": 16, "width_of_hyperbolic_range_eV": 0.0, "absorption_of_a_small_sphere_in_water_um2_per_um3": {"400 to 700 nm": 11, "700 to 1350 nm": 3.7}, "mean_interband_ε2_from_800_to_2500_nm": 43}, "structure": {"cell": {"a": 4.399, "b": 9.79, "c": 13.929}, "sites": [["La", "2a", 0, 0, 0], ["La", "4i", 0, 0, 0.2991], ["Mg", "2d", 0.5, 0, 0.5], ["Mg", "4h", 0, 0.2114, 0.5], ["Ga", "8l", 0, 0.2768, 0.1439], ["Ga", "8l", 0, 0.3667, 0.3371]], "relaxed_in": "r²SCAN", "starting_structure": "a calculated one from the Alexandria database"}, "ground_state": {"method": "r²SCAN", "program": "dft", "energy_above_hull_meV_per_atom": 24, "magnetic_order": "none"}, "notes_on_the_results": {"notes": ["The free electrons' plasma energy is 3.06 eV (3.0 along a, 3.3 along b and 2.8 along c). The plasmon is given for light polarised along b, where the crystal conducts best. That polarisation's ε₁ first rises through zero at 0.49 eV, but with an ε₂ of 53 that is too damped to count as a plasmon. The lowest zero that is sharp, or has little loss, is the plasmon at 13.16 eV.", "For light polarised along b, the ε₂ of the transitions between bands is already over 1 at 0.3 eV, the lowest energy that is looked at, so no onset is given. A clear window, in which it stays under 1 just above the plasmon, is looked for only where the plasmon lies under 5 eV.", "At 633 nm, by axis, ε is −1.0 + 33i along a, 4.4 + 29i along b and −5.7 + 26i along c. Depending on the polarisation, it reflects 62% along a, 57% along b and 62% along c, a contrast of 5 points.", "The absorption of a small sphere of it in water has no strong, clear peak between 0.5 and 5 eV, but rises to 82 μm² per μm³ by 5 eV. The sphere's plasmon needs ε₁ near −3.5 and a small ε₂.", "From 1.24 eV to 2.10 eV, ε₁ is negative for one polarisation and positive for another, and that is the widest of several such stretches. But to count as hyperbolic it has to be larger in size than ε₂ in both, and no such range is 0.05 eV wide. Within that stretch it comes nearest at 1.88 eV, where ε is 0.67 + 35i along a, 4.5 + 27i along b and −5.4 + 28i along c."]}, "run_times": {"this_property": ["r²SCAN single point with independent-particle optics (14 atoms, 288 k-points, 144-point k-mesh for the optics, 206 bands, k·p interpolation between the k-points): 60 s on 16 vCPUs (AMD EPYC)."]}}